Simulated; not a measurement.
{"formula": "SrSnSe2F", "space_group": "P4/nmm", "property": "relaxed structure and formation energy", "method": {"name": "r²SCAN", "program": "dft", "known_error": "On layered and molecular crystals in our tests, it missed measured formation enthalpies by 0.09 eV per atom on average, and without dispersion forces made volumes 4% too large. Its competing phases and elements may have used any of our builds. Put on one zero, their energies agreed within 0.13 meV per atom in nine of ten, but about one magnetic run in fifty ended in another state."}, "notes": ["The values with spin–orbit coupling rest on a further run, with no atom moved. All the others leave it out.", "The hull is built from a list of measured and predicted phases of these elements, in the same method. Most of those were relaxed by a learned potential and then loosely by DFT, which in a few left the potential's cell as it was.", "The states at the Fermi level are averaged over about 0.1 eV.", "A label such as Se1 counts that element's sites, in the structure's order.", "Our list of phases has no other structure of this formula, so none was compared."], "values": {"formation_energy_eV_per_atom": -1.93, "energy_above_hull_meV_per_atom": 44, "cohesive_energy_eV_per_atom": 4.13, "band_gap_eV": 0.0, "states_at_fermi_level_per_eV_per_atom": 0.14, "unenhanced_sommerfeld_coefficient_mJ_per_K2_per_mol_of_atoms": 0.33, "density_g_per_cm3": 5.26, "volume_Å3_per_atom": 24.2, "magnetic_order": "none", "formation_energy_with_spin_orbit_eV_per_atom": -1.927, "band_gap_with_spin_orbit_eV": 0.0, "states_at_fermi_level_with_spin_orbit_per_eV_per_atom": 0.14, "dimensions_of_bonding": 2, "is_polar": false, "nearest_neighbours_Å": {"Sr–F": 2.47, "Sn–Se": 2.53}, "neighbours": {"Sr": "4 F at 2.47 Å and 4 Se at 3.16 Å [SrF₄Se₄ square antiprism]", "Sn": "5 Se (1 at 2.53 and 4 at 2.89 Å) [SnSe₅ square pyramid]", "Se1": "4 Sn at 2.89 Å", "Se2": "1 Sn at 2.53 Å and 4 Sr at 3.16 Å", "F": "4 Sr at 2.47 Å"}, "lowest_mixture_of_other_formulas": [{"formula": "Sr2SnSe3F2", "space_group": "Pnma", "share_of_atoms": 0.8, "formation_energy_eV_per_atom": -2.354, "structure_is_from": "the Materials Project"}, {"formula": "SnSe", "space_group": "Pnma", "share_of_atoms": 0.2, "formation_energy_eV_per_atom": -0.455, "structure_is_from": "the Materials Project"}], "energy_above_that_mixture_meV_per_atom": 44}, "structure": {"origin_choice": 2, "cell": {"a": 4.001, "c": 15.12}, "sites": [["Sr", "2c", 0.25, 0.25, 0.0963], ["Sn", "2c", 0.25, 0.25, 0.6427], ["Se", "2c", 0.25, 0.25, 0.3975], ["Se", "2c", 0.25, 0.25, 0.8101], ["F", "2a", 0.75, 0.25, 0]], "relaxed_in": "r²SCAN", "before_relaxation": {"source": "a calculated one from the Alexandria database", "space_group": "P4/nmm", "origin_choice": 2, "cell": {"a": 4.108, "c": 14.405}, "sites": [["Sr", "2c", 0.25, 0.25, 0.1011], ["Sn", "2c", 0.25, 0.25, 0.6236], ["Se", "2c", 0.25, 0.25, 0.3994], ["Se", "2c", 0.25, 0.25, 0.8027], ["F", "2a", 0.75, 0.25, 0]]}}, "notes_on_the_results": {"notes": ["DFT reaches this structure both by itself and after a learned potential has taken the relaxation's first steps. No distortion of lower symmetry was looked for, except any that an order of spins or orbitals brings, so the crystal may be unstable against one.", "Through its 4 Se and 4 F, Sr shares faces with 4 Sr, edges with 4 Sr, and corners with 4 Sr and 4 Sn. Through its 5 Se, Sn shares edges with 4 Sn, and corners with 4 Sr and 4 Sn (Sn–Se–Sn 156°).", "The strongest bonds, judged by their lengths, form layers, and the shortest contact between those is Sn–Se at 3.71 Å.", "The formation energy is relative to fcc Sr (ferromagnetic in r²SCAN, unlike the real metal; the moments lower that metal by about 8 meV per Sr atom), grey Sn, trigonal Se and F₂ molecules.", "No moments survive from a start with parallel spins."]}, "run_times": {"relaxation_and_ground_state": ["The learned potential PET-MAD, first guess at the structure, which DFT may not use (10 atoms): 12 s on 4 vCPUs (Intel Xeon).", "r²SCAN single point, 4 runs (10 atoms): from 10 s (243 k-points, light settings) to 16 s (243 k-points, spin-polarised, light settings) on 4 vCPUs (AMD EPYC), summing to 52 s.", "r²SCAN relaxation, 2 runs (10 atoms): 13 s (392 k-points, 4 steps) and 16 s (243 k-points, 6 steps) on 16 vCPUs (AMD EPYC).", "r²SCAN relaxation, 2 runs (10 atoms, 64 k-points): 13 s (4 steps) and 22 s (7 steps) on 4 vCPUs (AMD EPYC).", "r²SCAN single point with band energies (10 atoms, 196 k-points, bands at 103 k-points): 13 s on 16 vCPUs (AMD EPYC).", "r²SCAN single point with density of states (10 atoms, 98 k-points, 784-point k-mesh for the density of states): 17 s on 4 vCPUs (AMD EPYC).", "r²SCAN+SOC single point with density of states (10 atoms, 98 k-points, 784-point k-mesh for the density of states): 29 s on 16 vCPUs (AMD EPYC).", "Together these used 27 vCPU-minutes."]}}